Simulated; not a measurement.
{"formula": "CdZnS2", "space_group": "Pmc2_1", "property": "refractive index and optical absorption", "method": {"name": "r²SCAN by independent particles, moved to HSE06's gap, without excitons, local fields, phonons or spin–orbit coupling", "program": "dft", "known_error": "In our tests on 54 crystals with direct gaps over 1.2 eV, it missed the refractive index measured below the gap by 3% on average, while Abbe numbers were about a quarter too high, and absorption near the edge was often only half the measured."}, "notes": ["The onsets share the error of HSE06's gap. In our tests on 150 semiconductors to which it gave 1 to 4 eV, HSE06 missed the measured gap by 0.3 eV on average, and was up to about 1 eV too narrow in ionic ones.", "The remaining notes are on the crystal's structure and ground state.", "The gap in r²SCAN is typically 20 to 30% too narrow, by our tests."], "values": {"refractive_index_at_long_wavelengths": 2.28, "electronic_permittivity": 5.22, "refractive_index_at_589_nm": 2.41, "refractive_index_at_589_nm_by_polarisation": {"along a": 2.39, "along b": 2.41, "along c": 2.42}, "birefringence_at_long_wavelengths": 0.027, "birefringence_at_589_nm": 0.028, "abbe_number": null, "onset_of_direct_absorption_at_1_per_μm_eV": 2.7, "onset_above_band_gap_eV": 0.08, "onset_of_direct_absorption_at_10_per_μm_eV": 3.99, "direct_absorption_at_589_nm_per_μm": 0, "efficiency_of_an_ideal_solar_cell_0.5_μm_thick_by_direct_absorption_percent": 8.8}, "structure": {"cell": {"a": 3.951, "b": 6.937, "c": 6.517}, "sites": [["Cd", "2a", 0, 0.1717, 0], ["Zn", "2b", 0.5, 0.3381, 0.4962], ["S", "2a", 0, 0.1804, 0.3904], ["S", "2b", 0.5, 0.3532, 0.8548]], "relaxed_in": "r²SCAN", "starting_structure": "a calculated one from the Alexandria database"}, "ground_state": {"method": "r²SCAN", "program": "dft", "energy_above_hull_meV_per_atom": 13, "magnetic_order": "none"}, "notes_on_the_results": {"notes": ["Every transition is moved up by 0.61 eV, which makes the least direct gap 2.62 eV, as in HSE06. That is also its band gap.", "The transition across r²SCAN's least direct gap, at Γ, is allowed: its Kane energy 2|p|²/m is 2.9 eV, as a mean over polarisations (8.7 along a, 0.00 along b and 0.00 along c). Another strong transition lies only 0.10 eV higher, and isn't counted.", "Some polarisation reaches 1 per μm at 2.64 eV, and at 2.76 eV all of them do, a spread of 0.12 eV. By axis, it is first reached at 2.64 eV along a, 2.70 eV along b and 2.76 eV along c.", "Up to 10 eV, the mean ε₂, smoothed, has peaks of 8.0 at 6.8 eV and 8.9 at 7.7 eV.", "The mean index rises by 0.1290 from 656 to 486 nm, for an Abbe number of 10.9, which doesn't count, since the crystal absorbs at or near those wavelengths.", "Sunlight (AM1.5G) offers 4.8 mA/cm² above the band gap of 2.62 eV, of which a film 500 nm thick on a mirror, with no reflection at its front, absorbs 4.1. With only the radiative loss of a perfect absorber with that gap, a film's efficiency would be 8.8%."]}, "run_times": {"this_property": ["HSE06 single point (8 atoms, 54 k-points): 23 s on 16 vCPUs (Intel Xeon).", "r²SCAN single point with independent-particle optics, 2 runs (8 atoms, 90 k-points): 8 s (1 k-point for the optics, 14 empty bands) and 3.0 min (34 empty bands) on 4 vCPUs.", "Together these used 19 vCPU-minutes."]}}